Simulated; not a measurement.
{"formula": "Rb2HI", "space_group": "R-3m", "property": "band gap", "method": {"name": "HSE06, without phonons or spin–orbit coupling, but for the values that name the coupling", "program": "dft"}, "notes": ["HSE06's band edges were sought on its k-mesh, at points where the ground state's bands lie at or near their edges, and where its own levels pointed to a narrower gap. So a place that symmetry doesn't fix is usually taken from those bands, and is only rough.", "The change that spin–orbit coupling makes to the gap is from HSE06 made self-consistent with it.", "Coordinates of k are in the reciprocal axes of the conventional cell."], "structure": {"cell": {"a": 4.689, "c": 23.512}, "sites": [["Rb", "6c", 0, 0, 0.2662], ["H", "3a", 0, 0, 0], ["I", "3b", 0, 0, 0.5]], "relaxed_in": "r²SCAN+rVV10", "starting_structure": "a calculated one from the Alexandria database"}, "values": {"band_gap_eV": 4.43, "gap_type": "indirect", "valence_top_at": "near k = (0.33, 0.33, 0.5)", "conduction_bottom_at": "zone-boundary point k = (0, 0, 1.5)", "least_direct_gap_eV": 4.52, "least_direct_gap_at": "zone-boundary point k = (0, 0, 1.5)", "band_gap_with_spin_orbit_eV": 4.42, "gap_type_with_spin_orbit": "indirect, but nearly direct", "least_direct_gap_with_spin_orbit_eV": 4.45}, "ground_state": {"method": "r²SCAN+rVV10", "program": "dft", "energy_above_hull_meV_per_atom": 45, "band_gap_eV": 3.79, "band_gap_with_spin_orbit_eV": 3.79, "magnetic_order": "none"}, "notes_on_the_results": {"on_the_method": {"known_error": "In our tests on ten ionic halides to which it gave 4 to 6 eV, HSE06 was 1.1 to 2.6 eV narrower than the measured band gap."}}, "run_times": {"this_property": ["HSE06 single point with band energies, 2 runs (4 atoms): 6 s (32 k-points, bands at 1 k-point) and 7 s (36 k-points, bands at 2 k-points) on 16 vCPUs (Intel Xeon).", "HSE06+SOC single point with band energies (4 atoms, 36 k-points, bands at 2 k-points): 26 s on 16 vCPUs (AMD EPYC).", "Together these used 10 vCPU-minutes."]}}